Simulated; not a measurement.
{"formula": "BaIr2Al3", "space_group": "Cmcm", "property": "plasma frequency and Fermi velocity", "method": {"name": "r²SCAN", "program": "The DFT code and BoltzTraP2 26.3.1", "known_error": "In our tests on 28 metals, its plasma frequencies missed the measured ones by 13% in the median and were mostly too high, most of all in the magnets Fe and FeSn, at 1.7 and 2.6 times the measured."}, "notes": ["BoltzTraP2 interpolated the bands from 1053 irreducible k-points. The sums over the Fermi surface are at 300 K, without spin–orbit coupling. The plasma frequency is Drude's, unscreened. All electrons are taken to have one mean free path λ, which isn't calculated. Correlations that make electrons heavier are left out."], "values": {"plasma_frequency_eV": 3.21, "rms_fermi_velocity_1e5_m_per_s": 4.08, "resistivity_times_mean_free_path_1e-16_ohm_m2": 21.2, "lowest_plasma_frequency_eV": 2.78, "highest_plasma_frequency_eV": 3.56, "resistivity_times_mean_free_path_along_best_axis_1e-16_ohm_m2": 17.8, "resistivity_times_mean_free_path_along_worst_axis_1e-16_ohm_m2": 27.2}, "structure": {"cell": {"a": 10.842, "b": 7.743, "c": 5.636}, "sites": [["Ba", "4c", 0, 0.1421, 0.25], ["Ir", "8e", 0.3109, 0, 0], ["Al", "4c", 0, 0.5709, 0.25], ["Al", "8g", 0.2072, 0.7753, 0.25]], "relaxed_in": "r²SCAN", "starting_structure": "a calculated one from the Alexandria database"}, "ground_state": {"method": "r²SCAN", "program": "dft", "energy_above_hull_meV_per_atom": 2, "magnetic_order": "none"}, "notes_on_the_results": {"notes": ["The plasma frequency is 3.56 eV along c, 3.23 along a and 2.78 along b, with a root mean square of 3.21. On their own k-mesh, these sums have 0.47 states per eV and atom at the Fermi level.", "The resistivity times λ is 17.8 × 10⁻¹⁶ Ω m² along c, 20.5 along a and 27.2 along b, with a harmonic mean of 21.2."]}, "run_times": {"this_property": ["r²SCAN single point with band energies, 7 runs (12 atoms, 192 k-points): from 10 s (bands at 63 k-points) to 36 s (bands at 1,053 k-points) on 16 vCPUs (AMD EPYC), summing to 2.6 min.", "BoltzTraP2, band interpolation and Boltzmann transport, 4 runs (12 atoms, 6 bands): from 4 s (63 irreducible k-points) to 9 s (1,053 irreducible k-points) on 4 vCPUs (AMD EPYC), summing to 22 s.", "Together these used 44 vCPU-minutes."]}}